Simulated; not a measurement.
{"molecule": "Fe(C4H6)(CO)3", "what": "How (butadiene)tricarbonyliron ionises, takes up an electron and breaks into ions, in the gas", "formula": "C7H6FeO3", "ligands": {"C4H6": "butadiene", "CO": "carbonyl"}, "about": "Each species is calculated as one molecule in vacuum, in its lowest form found. Molecules are chosen to fill series, and some have never been made.", "series": ["The ions of M(C4H6)(CO)3, in the gas", "The ions of Fe(CO)3L (L neutral), in the gas", "The ions of Fe(C4H6)(CO)ₙ, in the gas", "Ions by the loss of C4H6 from M(C4H6)(CO)3, in the gas", "Ions by the loss of L from Fe(CO)3L (L neutral), in the gas", "Ions by the loss of C4H6 from Fe(C4H6)(CO)ₙ, in the gas", "Ions by the loss of CO from M(C4H6)(CO)3, in the gas", "Ions by the loss of CO from Fe(CO)3L (L neutral), in the gas", "Ions by the loss of CO from Fe(C4H6)(CO)ₙ, in the gas"], "method": {"program": "PySCF 2.15.1, with density fitting. Our own code converges most of its orbitals, by direct minimisation, moves the atoms, and does some of its sums in a faster order.", "structures": "Relaxed in ωB97X-D3(BJ) and def2-TZVP (def2-SVP on C and H past 12 atoms), with core potentials beyond Kr, and with diffuse s and p functions for an anion. Differences of its forces gave the harmonic vibrations. Hirshfeld's charges and spins rest on spherical, spin-restricted Hartree–Fock atoms in their ground configurations, with fractional fillings.", "search": "A neutral's shapes, conformers and spins were searched with the learned potential OrbMol-v2, and then with DFT. Each ion was relaxed in its likely spins, first in def2-SVP, from the neutral's structure, from forms that the potential proposed and, with up to 8 atoms, from stretched and bent ones. It's the lowest form that any start reached, even if its bonds changed. Other isomers weren't searched for, and may lie lower.", "energies": "Differences of single points on those structures, with all electrons and scalar relativity (X2C), in x2c-TZVPPall with diffuse s, p and d functions (on H, x2c-TZVPall with a diffuse s). Each electronic state is the lowest found in ωB97X-D3(BJ), and the other methods start from it. Open shells are unrestricted, and so is a singlet where that was found to lower it. The main method is ωB97M-V, whose VV10 term is added after convergence, and B2GP-PLYP is a double hybrid. Each species has the spin that is lowest in ωB97M-V, unless all three other functionals put another lower. PBE0, and r²SCAN more so, tend to spread a hole or an extra electron too widely, which makes such ions too stable. An anion counts only if it holds its electron, in ωB97M-V and at its own structure, since the energy of one that doesn't depends on the basis.", "shared_terms": "Every method's value includes the same spin–orbit shift, from two-component X2C with Boettger's screening, in a split-valence basis, with 30% exact and 70% non-collinear Slater exchange, whose spin part is scaled where a transition metal's spin would otherwise change. In tests that scaling itself lowered a state by up to 0.14 eV (2% of an ionisation energy), and which states had it isn't recorded. The shift can also miss much of a degenerate level's lowering, which matters most in small radicals of heavy metals. Adiabatic values and thresholds are for 0 K, with the same unscaled zero-point energies. Vertical ones have none. An affinity is positive where the anion lies below the neutral.", "neutrals_whose_search_was_refined_in_PBE0-D3(BJ)_in_dft": ["Fe(C4H6)(CO)3", "Fe(CO)3", "1,3-C4H6", "Fe(C4H6)(CO)2", "CO"]}, "checks_against_measurements": ["On 24 measured vertical ionisation energies of transition metals' compounds (d⁰ and d¹⁰ halides and oxides, metallocenes and two carbonyls), ωB97M-V is off by a mean of 0.22 eV (2.3%), which passes the limit of 5% that was set beforehand, as do its trends. It had no case like this one, so this counts as unchecked.", "On 23 measured adiabatic ionisation energies of transition metals' compounds (small oxides, carbonyls, Cp compounds and three monofluorides), ωB97M-V is off by a mean of 0.22 eV (2.9%), which passes the limit of 5% that was set beforehand, as do its trends. It had no case like this one, so this counts as unchecked.", "On 36 measured adiabatic electron affinities of transition metals' compounds (mostly oxides and carbonyls, with only two halides), ωB97M-V is off by a mean of 0.20 eV (9.8%), which passes the limit of 12% that was set beforehand, as do its trends. It had no case like this one, so this counts as unchecked.", "On 14 measured vertical detachment energies (two thirds of them of metal halides' closed-shell anions), ωB97M-V is off by a mean of 0.13 eV (2.7%), but that is too few to judge. It gave no value for 1 more. Its mean signed error is -2.0%, and its largest is 0.22 eV. Its differences between related molecules are 17% off, and 5 of the 5 that are clearly not zero have the right sign. The other methods' mean errors are PBE0-D3(BJ) 11.1% on 14, r²SCAN-D4 15.0% on 14, B2GP-PLYP-D3(BJ) 5.4% on 14, CCSD(T) 1.2% on 14.", "On 16 measured thresholds of dissociative ionisation (of halomethanes, three hydrides and three carbonyls), ωB97M-V is off by a mean of 0.25 eV (2.1%), which passes the limit of 3% that was set beforehand, as do its trends. It had no case like this one, so this counts as unchecked.", "Vertical affinities and the other thresholds have no check of their own."], "check_of_the_search": "120 of these molecules, of up to 25 atoms, were drawn at random and calculated again from other starts, with twice the search. Of 63 main-group ones, 59 kept their ionisation energies and adiabatic affinity within 0.05 eV (about 0.5% of an ionisation energy), and in 1 a value changed by over 0.2 eV or only one search found the ion. Of 57 with a transition metal, 54 kept their ionisation energies and adiabatic affinity within 0.05 eV (about 0.5% of an ionisation energy), and in none a value changed by over 0.2 eV or only one search found the ion.", "check_in_a_second_code": "Psi4 1.11 repeated ωB97M-V's single points for 56 small molecules drawn at random, from its own first guess and with no search for the electronic state. Of 99 adiabatic ionisation energies and affinities, 88 agree within 0.02 eV (about 0.2% of an ionisation energy, or 1% of an affinity), and 9 differ by over 0.1 eV. In 8 of those Psi4's total energies are the higher, as they would be if it stopped in a higher state. The median difference is 0.3 meV. ", "doubts": ["Some of these results are doubtful; see the notes after them."], "ionisation": {"vertical_ionisation_energy": {"eV": {"ωB97M-V": 7.98, "PBE0-D3(BJ)": 8.05, "r²SCAN-D4": 8.25, "B2GP-PLYP-D3(BJ)": 8.83}, "agreement": "They agree on its sign, and span 0.85 eV (11% of ωB97M-V's).", "of_which_eV": {"spin–orbit": 0.0}}, "adiabatic_ionisation_energy": {"eV": {"ωB97M-V": 7.27, "PBE0-D3(BJ)": 7.49, "r²SCAN-D4": 7.8, "B2GP-PLYP-D3(BJ)": 8.4}, "agreement": "They agree on its sign, and span 1.13 eV (16% of ωB97M-V's).", "of_which_eV": {"zero-point": -0.04, "spin–orbit": 0.0}}, "the_ion's_relaxation_from_the_neutral's_structure_in_ωB97M-V_eV": -0.67, "the_orbital_that_is_emptied_in_ωB97M-V": {"percent_on": {"Fe 3d": 59, "C 2p": 27, "O 2p": 8}, "rms_radius_Å": 1.6, "without_that_electron_it_is_a": "doublet"}}, "attachment": {"adiabatic_electron_affinity": {"the_ion_is": "rearranged", "eV": {"ωB97M-V": 0.66, "PBE0-D3(BJ)": 0.95, "r²SCAN-D4": 1.05, "B2GP-PLYP-D3(BJ)": -0.55}, "agreement": "They disagree on its sign, and span 1.60 eV (242% of ωB97M-V's).", "of_which_eV": {"zero-point": 0.14, "spin–orbit": 0.0}}, "anion's_vertical_detachment_energy": {"the_ion_is": "rearranged", "eV": {"ωB97M-V": 2.46, "PBE0-D3(BJ)": 2.69, "r²SCAN-D4": 2.8, "B2GP-PLYP-D3(BJ)": 1.77}, "agreement": "They agree on its sign, and span 1.03 eV (42% of ωB97M-V's).", "of_which_eV": {"spin–orbit": 0.0}}, "the_extra_electron's_orbital_in_the_relaxed_anion_in_ωB97M-V": {"percent_on": {"Fe 3d": 63, "C 2p": 16, "C 2s": 9, "O 2p": 6, "beyond the free atoms' filled and partly filled shells": 5}, "rms_radius_Å": 1.5, "without_that_electron_it_is_a": "singlet"}, "notes": ["At the neutral's structure, Fe(C4H6)(CO)3⁻ isn't bound in these calculations, so no vertical affinity is given.", "Fe(C4H6)(CO)3⁻ has 2 stretched or broken Fe–C bonds (2.93, 4.04 Å).", "A spectrum is unlikely to show the adiabatic value, since that form is so unlike the neutral, and a barrier may lie between them.", "In the search's def2-SVP, the lowest form with the neutral's bonds is a doublet 0.7 eV higher, which may not be a minimum."]}, "breaking": {"a_threshold_is": "The least energy that an electron has to bring, for two parts at rest in their lowest forms. An ion can appear later than that, since no barrier or rate of breaking is calculated, and attachment happens only at the molecule's resonances, which aren't calculated either. A negative threshold means that the step gives out energy. To break a bond into neutrals or an ion pair, an electron usually has to excite the molecule first, which can take several eV more than the energy given. Only the breaks that are listed were calculated, and another, such as one within a ligand or the loss of H2 or HX, may need less.", "breaks": [{"parts": [{"species": "Fe(CO)3", "name": "tricarbonyliron", "spins": {"Fe(CO)3": "triplet", "Fe(CO)3⁺": "quartet", "Fe(CO)3⁻": "doublet"}, "in_ωB97M-V_eV": {"adiabatic ionisation energy": 6.62, "adiabatic electron affinity": 1.36}}, {"species": "1,3-C4H6", "name": "1,3-butadiene", "spins": {"1,3-C4H6": "singlet", "1,3-C4H6⁺": "doublet"}, "in_ωB97M-V_eV": {"adiabatic ionisation energy": 8.76}, "notes": ["No form of 1,3-C4H6⁻ was found that holds its electron and lies less than 1 eV above 1,3-C4H6, in ωB97X-D3(BJ) and without zero-point energy."]}], "thresholds": [{"bond dissociation energy at 0 K": "Fe(C4H6)(CO)3 → Fe(CO)3 + 1,3-C4H6", "eV": {"ωB97M-V": 2.33, "PBE0-D3(BJ)": 2.29, "r²SCAN-D4": 2.66, "B2GP-PLYP-D3(BJ)": 3.58}, "agreement": "They agree on its sign, and span 1.29 eV (55% of ωB97M-V's).", "of_which_eV": {"zero-point": -0.19, "spin–orbit": 0.0}}, {"dissociative ionisation": "e⁻ + Fe(C4H6)(CO)3 → Fe(CO)3⁺ + 1,3-C4H6 + 2 e⁻", "eV": {"ωB97M-V": 8.95, "PBE0-D3(BJ)": 9.34, "r²SCAN-D4": 10.5, "B2GP-PLYP-D3(BJ)": 10.89}, "agreement": "They agree on its sign, and span 1.94 eV (22% of ωB97M-V's).", "of_which_eV": {"zero-point": -0.22, "spin–orbit": 0.0}, "dissociation_energy_of_Fe(C4H6)(CO)3⁺_into_these_in_ωB97M-V_eV": 1.68}, {"dissociative ionisation": "e⁻ + Fe(C4H6)(CO)3 → Fe(CO)3 + 1,3-C4H6⁺ + 2 e⁻", "eV": {"ωB97M-V": 11.08, "PBE0-D3(BJ)": 10.97, "r²SCAN-D4": 11.28, "B2GP-PLYP-D3(BJ)": 12.39}, "agreement": "They agree on its sign, and span 1.42 eV (13% of ωB97M-V's).", "of_which_eV": {"zero-point": -0.21, "spin–orbit": 0.0}, "dissociation_energy_of_Fe(C4H6)(CO)3⁺_into_these_in_ωB97M-V_eV": 3.82}, {"dissociative attachment": "e⁻ + Fe(C4H6)(CO)3 → Fe(CO)3⁻ + 1,3-C4H6", "eV": {"ωB97M-V": 0.97, "PBE0-D3(BJ)": 0.71, "r²SCAN-D4": 0.74, "B2GP-PLYP-D3(BJ)": 2.1}, "agreement": "They agree on its sign, and span 1.39 eV (143% of ωB97M-V's).", "of_which_eV": {"zero-point": -0.19, "spin–orbit": 0.0}, "dissociation_energy_of_Fe(C4H6)(CO)3⁻_into_these_in_ωB97M-V_eV": 1.63}, {"ion pair": "e⁻ + Fe(C4H6)(CO)3 → Fe(CO)3⁻ + 1,3-C4H6⁺ + e⁻", "eV": {"ωB97M-V": 9.73, "PBE0-D3(BJ)": 9.39, "r²SCAN-D4": 9.36, "B2GP-PLYP-D3(BJ)": 10.91}, "agreement": "They agree on its sign, and span 1.55 eV (16% of ωB97M-V's).", "of_which_eV": {"zero-point": -0.21, "spin–orbit": 0.0}}]}, {"parts": [{"species": "Fe(C4H6)(CO)2", "name": "(butadiene)dicarbonyliron", "spins": {"Fe(C4H6)(CO)2": "triplet", "Fe(C4H6)(CO)2⁺": "doublet", "Fe(C4H6)(CO)2⁻": "doublet"}, "in_ωB97M-V_eV": {"adiabatic ionisation energy": 6.71, "adiabatic electron affinity": 1.46}}, {"species": "CO", "name": "carbon monoxide", "spins": {"CO": "singlet", "CO⁺": "doublet"}, "in_ωB97M-V_eV": {"adiabatic ionisation energy": 14.21}, "notes": ["No form of CO⁻ was found that holds its electron and lies less than 1 eV above CO, in ωB97X-D3(BJ) and without zero-point energy."]}], "thresholds": [{"bond dissociation energy at 0 K": "Fe(C4H6)(CO)3 → Fe(C4H6)(CO)2 + CO", "eV": {"ωB97M-V": 1.51, "PBE0-D3(BJ)": 1.75, "r²SCAN-D4": 2.21, "B2GP-PLYP-D3(BJ)": 3.44}, "agreement": "They agree on its sign, and span 1.93 eV (128% of ωB97M-V's).", "of_which_eV": {"zero-point": -0.19, "spin–orbit": 0.0}}, {"dissociative ionisation": "e⁻ + Fe(C4H6)(CO)3 → Fe(C4H6)(CO)2⁺ + CO + 2 e⁻", "eV": {"ωB97M-V": 8.22, "PBE0-D3(BJ)": 8.56, "r²SCAN-D4": 9.18, "B2GP-PLYP-D3(BJ)": 9.82}, "agreement": "They agree on its sign, and span 1.60 eV (19% of ωB97M-V's).", "of_which_eV": {"zero-point": -0.12, "spin–orbit": 0.0}, "dissociation_energy_of_Fe(C4H6)(CO)3⁺_into_these_in_ωB97M-V_eV": 0.95}, {"dissociative ionisation": "e⁻ + Fe(C4H6)(CO)3 → Fe(C4H6)(CO)2 + CO⁺ + 2 e⁻", "eV": {"ωB97M-V": 15.73, "PBE0-D3(BJ)": 15.72, "r²SCAN-D4": 16.04, "B2GP-PLYP-D3(BJ)": 17.46}, "agreement": "They agree on its sign, and span 1.74 eV (11% of ωB97M-V's).", "of_which_eV": {"zero-point": -0.19, "spin–orbit": 0.0}, "dissociation_energy_of_Fe(C4H6)(CO)3⁺_into_these_in_ωB97M-V_eV": 8.46}, {"dissociative attachment": "e⁻ + Fe(C4H6)(CO)3 → Fe(C4H6)(CO)2⁻ + CO", "eV": {"ωB97M-V": 0.06, "PBE0-D3(BJ)": 0.12, "r²SCAN-D4": 0.23, "B2GP-PLYP-D3(BJ)": 1.49}, "agreement": "They agree on its sign, and span 1.43 eV (2383% of ωB97M-V's).", "of_which_eV": {"zero-point": -0.22, "spin–orbit": 0.0}, "dissociation_energy_of_Fe(C4H6)(CO)3⁻_into_these_in_ωB97M-V_eV": 0.72}, {"ion pair": "e⁻ + Fe(C4H6)(CO)3 → Fe(C4H6)(CO)2⁻ + CO⁺ + e⁻", "eV": {"ωB97M-V": 14.27, "PBE0-D3(BJ)": 14.09, "r²SCAN-D4": 14.06, "B2GP-PLYP-D3(BJ)": 15.52}, "agreement": "They agree on its sign, and span 1.46 eV (10% of ωB97M-V's).", "of_which_eV": {"zero-point": -0.22, "spin–orbit": 0.0}}]}], "notes": ["In ωB97M-V the lowest dissociative ionisation here is e⁻ + Fe(C4H6)(CO)3 → Fe(C4H6)(CO)2⁺ + CO + 2 e⁻, at 8.22 eV. It's the lowest in the other methods too.", "In ωB97M-V the lowest dissociative attachment here is e⁻ + Fe(C4H6)(CO)3 → Fe(C4H6)(CO)2⁻ + CO, at 0.06 eV. It's the lowest in the other methods too."]}, "structures": [{"species": "Fe(C4H6)(CO)3", "spin": "singlet", "in_ωB97X-D3(BJ)": {"parts": [{"part": "Fe", "count": 1, "Hirshfeld_charge_e": 0.0}, {"part": "C4H6", "count": 1, "distances_Å": {"Fe–C": [2.043, 2.044, 2.074, 2.074]}, "Hirshfeld_charge_e": -0.01}, {"part": "CO", "count": 2, "distances_Å": {"Fe–C": 1.801}, "Hirshfeld_charge_e": 0.01}, {"part": "CO", "count": 1, "distances_Å": {"Fe–C": 1.781}, "Hirshfeld_charge_e": -0.01}], "angles_degrees": {"C–Fe–C": [93, 102], "C–Fe–C4H6": [115, 121]}, "zero_point_energy_eV": 3.166, "atoms_Å": "Fe 0.000 0.000 0.000; C 0.968 -1.093 1.473; C 1.646 0.137 1.204; C 0.878 1.322 1.287; C -0.502 1.176 1.633; H 0.316 -1.173 2.348; H 1.495 -2.021 1.232; H 2.660 0.169 0.797; H 1.298 2.272 0.943; H -1.144 2.055 1.520; H -0.786 0.529 2.467; C -0.551 1.280 -1.141; O -0.917 2.108 -1.837; C 0.868 -0.900 -1.296; O 1.429 -1.493 -2.094; C -1.479 -0.975 0.187; O -2.419 -1.599 0.369"}}, {"species": "Fe(C4H6)(CO)3⁺", "spin": "doublet", "⟨S²⟩_in_ωB97M-V": 0.76, "spins_relaxed": ["doublet", "quartet"], "electronic_energies_of_other_low_spins_over_this_one_eV": {"quartet": {"ωB97M-V": 0.33, "PBE0-D3(BJ)": 0.45, "r²SCAN-D4": 1.04, "B2GP-PLYP-D3(BJ)": 1.06}}, "starts_relaxed": {"by the learned potential": 48, "by DFT": 6}, "in_ωB97X-D3(BJ)": {"parts": [{"part": "Fe", "count": 1, "Hirshfeld_charge_e": 0.1, "Hirshfeld_spin": 0.83}, {"part": "C4H6", "count": 1, "distances_Å": {"Fe–C": [2.073, 2.073, 2.204, 2.204]}, "Hirshfeld_charge_e": 0.44, "Hirshfeld_spin": 0.1}, {"part": "CO", "count": 2, "distances_Å": {"Fe–C": 1.877}, "Hirshfeld_charge_e": 0.16, "Hirshfeld_spin": 0.03}, {"part": "CO", "count": 1, "distances_Å": {"Fe–C": 1.893}, "Hirshfeld_charge_e": 0.13, "Hirshfeld_spin": 0.0}], "angles_degrees": {"C–Fe–C": [95, 96], "C–Fe–C4H6": [105, 128]}, "zero_point_energy_eV": 3.128, "atoms_Å": "Fe 0.000 0.000 0.000; C 0.931 -1.230 1.574; C 1.520 0.020 1.410; C 0.731 1.223 1.506; C -0.634 1.158 1.764; H 0.104 -1.391 2.268; H 1.500 -2.124 1.306; H 2.537 0.099 1.011; H 1.182 2.165 1.176; H -1.243 2.058 1.639; H -1.063 0.388 2.410; C -0.818 1.229 -1.161; O -1.340 1.987 -1.811; C 0.701 -1.110 -1.341; O 1.130 -1.821 -2.103; C -1.558 -1.037 0.281; O -2.489 -1.658 0.432"}}, {"species": "Fe(C4H6)(CO)3⁻", "spin": "doublet", "⟨S²⟩_in_ωB97M-V": 0.79, "starts_relaxed": {"by the learned potential": 24, "by DFT": 3}, "in_ωB97X-D3(BJ)": {"parts": [{"part": "Fe", "count": 1, "Hirshfeld_charge_e": -0.07, "Hirshfeld_spin": 0.99}, {"part": "C4H6", "count": 1, "distances_Å": {"Fe–C": [2.01, 2.044, 2.934, 4.043]}, "Hirshfeld_charge_e": -0.39, "Hirshfeld_spin": -0.01}, {"part": "CO", "count": 1, "distances_Å": {"Fe–C": 1.778}, "Hirshfeld_charge_e": -0.18, "Hirshfeld_spin": 0.01}, {"part": "CO", "count": 1, "distances_Å": {"Fe–C": 1.796}, "Hirshfeld_charge_e": -0.17, "Hirshfeld_spin": -0.01}, {"part": "CO", "count": 1, "distances_Å": {"Fe–C": 1.771}, "Hirshfeld_charge_e": -0.2, "Hirshfeld_spin": 0.02}], "angles_degrees": {"C–Fe–C": [99, 100, 107], "C–Fe–C4H6": [92, 118, 134]}, "zero_point_energy_eV": 3.023, "atoms_Å": "Fe 0.000 0.000 0.000; C 0.920 -0.256 1.769; C 1.234 1.050 1.247; C 0.586 2.250 1.789; C 1.022 3.522 1.701; H 0.226 -0.323 2.618; H 1.701 -1.025 1.788; H 2.227 1.220 0.812; H -0.362 2.068 2.316; H 0.446 4.353 2.120; H 1.954 3.769 1.178; C -0.661 1.287 -1.033; O -1.072 2.127 -1.721; C 1.118 -0.771 -1.175; O 1.876 -1.267 -1.902; C -1.232 -1.267 0.115; O -2.018 -2.120 0.193"}}], "notes_on_the_results": {"doubts": ["ωB97M-V lies 0.39 eV outside the other functionals' range for e⁻ + Fe(C4H6)(CO)3 → Fe(CO)3⁺ + 1,3-C4H6 + 2 e⁻ (and over 0.3 eV for 1 more threshold), so the main value is unsure. In smaller compounds of transition metals where it did so, CCSD(T) usually lay towards the others.", "The double hybrid lies 1.42 eV outside the other functionals' range for e⁻ + Fe(C4H6)(CO)3 → Fe(C4H6)(CO)2 + CO⁺ + 2 e⁻ (and over 0.6 eV for the anion's vertical detachment energy, the adiabatic electron affinity and 8 more thresholds). Either side may be wrong, as where one determinant describes a species badly.", "In the reference determinant of B2GP-PLYP-D3(BJ), Fe(C4H6)(CO)3⁻ is a mixture of spins (⟨S²⟩ is 1.91, against 0.75 for a pure doublet), which makes B2GP-PLYP-D3(BJ) less sure.", "In the reference determinant of B2GP-PLYP-D3(BJ), Fe(CO)3 is a mixture of spins (⟨S²⟩ is 2.40, against 2.00 for a pure triplet), which makes B2GP-PLYP-D3(BJ) less sure.", "The methods disagree on the spin of Fe(CO)3⁻: the quartet is lower in B2GP-PLYP-D3(BJ), by up to 0.21 eV. The relaxed Fe(CO)3⁻ is taken as the doublet in every method.", "In the reference determinant of B2GP-PLYP-D3(BJ), Fe(CO)3⁻ is a mixture of spins (⟨S²⟩ is 1.69, against 0.75 for a pure doublet), which makes B2GP-PLYP-D3(BJ) less sure.", "The methods disagree on the spin of Fe(C4H6)(CO)2: the singlet is lower in r²SCAN-D4 and B2GP-PLYP-D3(BJ), by up to 0.87 eV. The relaxed Fe(C4H6)(CO)2 is taken as the triplet in every method.", "In the reference determinant of B2GP-PLYP-D3(BJ), Fe(C4H6)(CO)2 is a mixture of spins (⟨S²⟩ is 2.71, against 2.00 for a pure triplet), which makes B2GP-PLYP-D3(BJ) less sure.", "The quartet of Fe(C4H6)(CO)2⁺ lies too close to its doublet to be sure of its spin.", "In the reference determinant of B2GP-PLYP-D3(BJ), Fe(C4H6)(CO)2⁻ is a mixture of spins (⟨S²⟩ is 1.82, against 0.75 for a pure doublet), which makes B2GP-PLYP-D3(BJ) less sure.", "In the reference determinant of B2GP-PLYP-D3(BJ), Fe(C4H6)(CO)3 at the anion's structure is a mixture of spins (⟨S²⟩ is 0.66, against 0.00 for a pure singlet), which makes B2GP-PLYP-D3(BJ) less sure."]}, "run_times": ["ωB97X-D3(BJ) relaxations of a neutral species, with its vibrations, and its single points in four functionals and with spin–orbit coupling, and its ions at that structure, its Hartree–Fock orbitals and its dipole in small fields, in PySCF, 3 runs (7 to 17 atoms): 1,096 to 2,833 s each on 8 vCPUs (AMD EPYC).", "search over the ions' shapes, conformers and spins, with the learned potential OrbMol-v2, 4 runs (7 to 17 atoms): 39 to 151 s each on 4 vCPUs (AMD EPYC).", "ωB97X-D3(BJ) relaxations of a cation, with its vibrations, and its single points in four functionals and with spin–orbit coupling, in PySCF, 3 runs (7 to 17 atoms): 1,305 to 4,308 s each on 8 vCPUs (AMD EPYC).", "ωB97X-D3(BJ) relaxations of an anion, with its vibrations, and its single points in four functionals and with spin–orbit coupling, in PySCF, 3 runs (7 to 17 atoms): 2,221 to 5,813 s each on 8 vCPUs (AMD EPYC).", "ωB97X-D3(BJ) relaxations of a neutral species, with its vibrations, and its single points in four functionals and with spin–orbit coupling, and its ions at that structure, its Hartree–Fock orbitals and its dipole in small fields, in PySCF, 2 runs (2 to 10 atoms): 21 to 207 s each on 4 vCPUs (AMD EPYC).", "ωB97X-D3(BJ) relaxations of a cation, with its vibrations, and its single points in four functionals and with spin–orbit coupling, in PySCF, 2 runs (2 to 10 atoms): 26 to 285 s each on 4 vCPUs (AMD EPYC).", "ωB97X-D3(BJ) relaxations of an anion, in PySCF, 2 runs (2 to 10 atoms): 14 to 63 s each on 4 vCPUs (AMD EPYC).", "a repeat of two charges' ωB97M-V single points, for the orbital between them, in PySCF (17 atoms): 187 s on 8 vCPUs (AMD EPYC)."]}